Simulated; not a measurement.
{"formula": "Nb4W2Ga3C3", "space_group": "C2/c", "property": "electric field gradients and quadrupole couplings", "method": {"name": "r²SCAN", "program": "dft", "known_error": "In our tests on 74 crystals, 83 quadrupole couplings of various elements lay typically 10% from the measured ones, and within 25% four times in five, though small ones can be far off."}, "notes": ["The gradients are for atoms at rest. Vzz is the tensor's principal value of largest size. A coupling is the size of eQVzz/h, for the isotope's tabulated quadrupole moment Q (Stone, IAEA, INDC(NDS)-0833, 2021). A site's number counts its element's sites in the structure's order.", "Spin–orbit coupling is left out, which can move the gradients at and beside W. In our tests it moved some heavy elements' by next to nothing, and Bi's in Bi₂Se₃ by over half.", "We haven't compared a gradient at W with measurement, so the known error doesn't cover it."], "values": {"sites": {"Nb1": {"Vzz_1e21_V_per_m2": 2.31, "asymmetry": 0.61, "isotope": "93Nb", "quadrupole_coupling_size_MHz": 17.9, "highest_NQR_line_MHz": 2.89}, "Nb2": {"Vzz_1e21_V_per_m2": 2.35, "asymmetry": 0.52, "isotope": "93Nb", "quadrupole_coupling_size_MHz": 18.2, "highest_NQR_line_MHz": 2.96}, "W": {"Vzz_1e21_V_per_m2": 1.8, "asymmetry": 0.25}, "Ga1": {"Vzz_1e21_V_per_m2": -12.2, "asymmetry": 0.23, "Vzz_axis": "at 37° to its shortest bond (to W)", "isotope": "69Ga", "quadrupole_coupling_size_MHz": 50.5, "highest_NQR_line_MHz": 25.5}, "Ga2": {"Vzz_1e21_V_per_m2": -12.4, "asymmetry": 0.25, "Vzz_axis": "at 37° to its shortest bond (to W)", "isotope": "69Ga", "quadrupole_coupling_size_MHz": 51.5, "highest_NQR_line_MHz": 26.0}, "C1": {"Vzz_1e21_V_per_m2": -0.41, "asymmetry": 0.07}, "C2": {"Vzz_1e21_V_per_m2": -0.15, "asymmetry": 0.78}}}, "structure": {"cell": {"a": 9.378, "b": 5.416, "c": 13.589, "beta": 103.37}, "sites": [["Nb", "8f", 0.1143, 0.0821, 0.0934], ["Nb", "8f", 0.2183, 0.0841, 0.4066], ["W", "8f", 0.0566, 0.4157, 0.9169], ["Ga", "4e", 0, 0.8881, 0.25], ["Ga", "8f", 0.152, 0.4323, 0.2502], ["C", "4c", 0.25, 0.25, 0], ["C", "8f", 0.0835, 0.2493, 0.5]], "relaxed_in": "r²SCAN", "starting_structure": "a calculated one from the Open Quantum Materials Database"}, "ground_state": {"method": "r²SCAN", "program": "dft", "energy_above_hull_meV_per_atom": 49, "magnetic_order": "none"}, "notes_on_the_results": {"notes": ["By Löwdin's projections, Ga1's p orbital along the axis of Vzz holds 0.97 electrons, and the two across it 0.66 each on average; Ga2's p orbital along the axis of Vzz holds 0.97 electrons, and the two across it 0.65 each on average. These counts move charge from anions to cations, so they compare only between sites with like neighbours, and to about 0.03 electron. In our tests such counts followed large changes of a gradient, but not always those of about 10%.", "At Nb1, Nb2, W, C1 and C2, a coarser mesh of k-points may change the gradient by up to a quarter, or by 0.04 × 10²¹ V/m² where it is small."]}, "run_times": {"this_property": ["r²SCAN single point with electric field gradients, 2 runs (24 atoms): 17 s (300 k-points) and 65 s (576 k-points) on 16 vCPUs.", "r²SCAN single point (24 atoms, 300 k-points): 25 s on 16 vCPUs (AMD EPYC).", "Together these used 29 vCPU-minutes."]}}